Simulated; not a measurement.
{"subject": "Diffusion of Zr along the coincidence interface of Cu(001) with TiN(001)", "series": ["Solutes and the host's own atoms diffusing along the coincidence interface of Cu(001) with TiN(001), in which the moving element changes", "Diffusion of Zr along interfaces of Cu (fcc), in which the liner or cap changes"], "method": "Plane-wave PAW r²SCAN, at a cutoff of 510 eV, with no spin–orbit coupling, zero-point energy, tunnelling or entropy. The periodic cell has 177 sites and one defect, 9.1 Å from its images. Its size is fixed, as are the atoms at its second interface, 15.0 Å away through the Cu and 8.7 Å on the other side. The perfect crystal's cell has 108 sites, and meshes that are about as dense. A learned potential proposed the defect's forms and the hops between them, some of several atoms at once, from 4.5 Å into the Cu, where heights are negative, to 1.0 Å beyond the interface. The guest wasn't tried on the sites of the TiN or inside that, where it may lie lower. An optimiser of ours then relaxed on r²SCAN's forces the forms that might be lowest, and the forms and saddles of the lowest routes, aiming at 0.03 eV/Å, on 5 k-points and with a Gaussian smearing of 0.25 eV. Those runs had no spin. It passed by those of the host's hops that the potential, corrected by the case's DFT results, put about 0.3 eV or more under their route's top. Hops in which atoms pass from site to site in a ring round the cell were left out. Each relaxed hop was traced from end to end, in steps that move no atom by more than about 1 Å, so a short one may have no points but its ends and its top. No frequencies were calculated. Each energy is a single point on 30 k-points, with a search for lower electronic states, extrapolated from a smearing of 0.15 eV. There the program solves a few k-points and interpolates to the rest, and the search's trials take a coarser mesh. The other methods are such single points on r²SCAN's deciding structures, on 30 k-points, scaled to their own volume of Cu: PBEsol (480 eV, lengths × 0.9964) and RPBE (480 eV, lengths × 1.0269). Lengths, charges and moments are r²SCAN's. A route is a chain of hops that carries Zr on without end, at least partly along the named direction, and its migration barrier is its highest point over that defect's lowest form. A guest and its vacancy or extra atom travel together, within about half the cell's width, so routes on which they part are left out. Each activation energy counts from the lowest state in its own cell, so where the interface binds the mover it can have a higher one than the crystal and still carry more. An activation energy adds the cost of forming that defect from the lowest state of Zr in the same cell, with the host's atoms taken from or given to the perfect crystal.", "known_errors": "In random cases without a gap, a second search, twice as hard and on another potential, changed the easiest direction's value by 0.03 eV on average (2% of the mean value), and by over 0.1 eV in 4 of 32, and the other direction's by 0.02 eV on average (1% of the mean value), and by over 0.1 eV in 3 of 32. In tests, mostly of metals' grain boundaries, a new search in a cell of about twice the area changed the easiest direction's value by 0.15 eV on average (8% of the mean value), and by over 0.1 eV in 7 of 12, and the other direction's by 0.13 eV on average (6% of the mean value), and by over 0.1 eV in 3 of 11. One ordered boundary or interface at 0 K isn't a real one, which is more disordered and has many routes.", "lab_check": "This sort missed its lab check, of activation energies along wires' interfaces. Differences between liners or caps were off by 0.39 eV, or 128% of their measured size. Real liners and caps are often amorphous, and ours are crystals.", "clean_interface": {"method": "r²SCAN", "surface_cells_of_wire_and_partner": [13, 9], "angle_between_their_shortest_lattice_vectors_deg": 33.7, "wire_strain_percent": 0, "partner_principal_strains_percent": [1.5, 1.5], "wire_thickness_A": 15.0, "partner_thickness_A": 8.6, "wire_atoms_in_a_full_layer": 13, "wire_atoms_added_at_the_interface": 1, "wires_outer_layers": [{"atoms": 14, "spacing_from_the_partners_first_layer_A": 2.32}], "pairs_across_the_interface": {"Cu-N": {"shortest_A": 1.99, "within_2.44_A": {"pairs_per_nm2": 7.2, "mean_A": 2.01}}, "Cu-Ti": {"shortest_A": 2.67, "within_3.5_A": {"pairs_per_nm2": 45.7, "mean_A": 2.96}}}, "work_of_separation_J_m2": 1.44, "parted_face": "The faces keep the interface's own arrangement or number of atoms, so they aren't both perfect.", "work_of_adhesion_against_a_perfect_face_J_m2": 1.32, "work_of_parting_one_layer_within_the_wire_J_m2": 2.85, "found_by": "learned potentials' searches over translations and the number of the wire's atoms, with the lowest forms relaxed in r²SCAN. The orientation and termination were chosen, and the interface was kept sharp."}, "doubts": ["Some of these results are doubtful; see the notes after them."], "in_the_perfect_crystal": [{"defect": "Zr on a site", "searched": {"PET-MAD": {"starts": 5, "forms": 1}, "r²SCAN": {"forms": 1}}, "forms": [{"form": "A", "Zr": {"neighbours_A": {"Cu": [2.63, 2.63, 2.63, 2.63, 2.63, 2.63, 2.63, 2.63, 2.63, 2.64, 2.64, 2.64]}, "next_atom_beyond_those_A": 3.56, "Voronoi_volume_A3": 12.9, "from_the_nearest_Cu_site_A": 0.0, "Bader_charge_e": 1.51}, "over_the_lowest_form_eV": {"r²SCAN": 0.0}}], "lowest_form_over_the_lowest_state_of_Zr_here_eV": {"r²SCAN": 0.0, "PBEsol": 0.0, "RPBE": 0.0}}, {"defect": "Zr in place of Cu, with one Cu vacancy", "searched": {"PET-MAD": {"starts": 20, "forms": 6, "paths": 9}, "r²SCAN": {"forms": 2, "paths": 2}}, "forms": [{"form": "A", "Zr": {"neighbours_A": {"Cu": [2.57, 2.57, 2.57, 2.57, 2.64, 2.64, 2.74, 2.74, 2.74, 2.74, 2.83]}, "next_atom_beyond_those_A": 3.25, "Voronoi_volume_A3": 14.6, "from_the_nearest_Cu_site_A": 0.35, "Bader_charge_e": 1.55}, "emptiest_Cu_site_before_it_was_emptied": {"neighbours_A": {"Cu": [2.53, 2.53, 2.53, 2.53, 2.53, 2.53, 2.53, 2.53, 2.53, 2.53, 2.53, 2.53]}, "next_atom_beyond_those_A": 3.58, "Voronoi_volume_A3": 11.4}, "nearest_atom_to_that_site_now_A": 2.18, "Zr_to_that_A": 2.18, "over_the_lowest_form_eV": {"r²SCAN": 0.0}}, {"form": "B", "Zr": {"neighbours_A": {"Cu": [2.62, 2.63, 2.63, 2.63, 2.63, 2.63, 2.63, 2.64, 2.64, 2.64, 2.65, 2.65]}, "next_atom_beyond_those_A": 3.54, "Voronoi_volume_A3": 12.9, "from_the_nearest_Cu_site_A": 0.03, "Bader_charge_e": 1.51}, "emptiest_Cu_site_before_it_was_emptied": {"neighbours_A": {"Cu": [2.53, 2.53, 2.53, 2.53, 2.53, 2.53, 2.53, 2.53, 2.53, 2.53, 2.53, 2.53]}, "next_atom_beyond_those_A": 3.58, "Voronoi_volume_A3": 11.4}, "nearest_atom_to_that_site_now_A": 2.42, "Zr_to_that_A": 4.36, "over_the_lowest_form_eV": {"r²SCAN": 0.24}}], "lowest_form_over_the_lowest_state_of_Zr_here_eV": {"r²SCAN": 0.86, "PBEsol": 0.96, "RPBE": 0.81}, "main_hops": [{"hop": 1, "between_forms": ["A", "A"], "atoms_that_move_A": [["Zr", 1.84]], "Zr_at_the_top": {"neighbours_A": {"Cu": [2.49, 2.49, 2.5, 2.5, 2.8, 2.81, 2.81, 2.81]}, "next_atom_beyond_those_A": 3.27, "Voronoi_volume_A3": 15.7, "Bader_charge_e": 1.59}, "top_over_its_two_ends_eV": {"r²SCAN": [0.28, 0.28]}, "top_over_the_lowest_form_eV": {"r²SCAN": 0.28}}, {"hop": 2, "between_forms": ["A", "B"], "atoms_that_move_A": [["Cu", 2.4]], "Cu_at_the_top": {"neighbours_A": {"Cu": [2.33, 2.34, 2.35, 2.35]}, "next_atom_beyond_those_A": 2.7, "Voronoi_volume_A3": 14.4, "Bader_charge_e": -0.0}, "top_over_its_two_ends_eV": {"r²SCAN": [0.7, 0.45]}, "top_over_the_lowest_form_eV": {"r²SCAN": 0.7}}], "lowest_route_in_any_direction": {"hops_in_a_repeat": 7, "repeat_A": 2.53, "highest_hop": 2, "migration_barrier_eV": {"r²SCAN": 0.7, "PBEsol": 0.71, "RPBE": 0.58}}}, {"defect": "Zr as an interstitial, or on a site beside an interstitial Cu atom", "not_calculated": "The learned potential put this defect's forms, and any routes that it found, over 1 eV above another's."}], "at_the_interface": [{"defect": "Zr on a site", "searched": {"PET-MAD": {"starts": 30, "forms": 14}, "r²SCAN": {"forms": 3}}, "forms": [{"form": "A", "Zr": {"height_A": -1.04, "neighbours_A": {"N": [2.15]}, "next_atom_beyond_those_A": 2.62, "Voronoi_volume_A3": 14.4, "from_the_nearest_Cu_site_A": 0.18, "Bader_charge_e": 1.58}, "over_the_lowest_form_eV": {"r²SCAN": 0.0}}, {"form": "B", "Zr": {"height_A": -2.71, "neighbours_A": {"Cu": [2.64, 2.66, 2.69, 2.7, 2.75, 2.76, 2.77, 2.78, 2.8, 2.8, 2.84, 2.94, 2.94, 3.17]}, "next_atom_beyond_those_A": 3.37, "Voronoi_volume_A3": 14.7, "from_the_nearest_Cu_site_A": 0.08, "Bader_charge_e": 1.63}, "over_the_lowest_form_eV": {"r²SCAN": 0.01}}], "lowest_form_over_the_lowest_state_of_Zr_here_eV": {"r²SCAN": 0.0, "RPBE": 0.0}}, {"defect": "Zr in place of Cu, with one Cu vacancy", "searched": {"PET-MAD": {"starts": 292, "forms": 196, "paths": 204}, "r²SCAN": {"forms": 37, "paths": 26, "further_tops_looked_at": 3}}, "forms": [{"form": "A", "Zr": {"height_A": -1.07, "neighbours_A": {"N": [2.15]}, "next_atom_beyond_those_A": 2.66, "Voronoi_volume_A3": 15.4, "from_the_nearest_Cu_site_A": 0.39, "Bader_charge_e": 1.59}, "emptiest_Cu_site_before_it_was_emptied": {"height_A": -1.44, "neighbours_A": {"Cu": [2.35, 2.36, 2.41, 2.51, 2.51, 2.59, 2.61, 2.69, 2.81], "Ti": [2.67]}, "next_atom_beyond_those_A": 3.06, "Voronoi_volume_A3": 12.7}, "nearest_atom_to_that_site_now_A": 1.75, "Zr_to_that_A": 2.19, "host_atoms_well_off_their_sites": 1, "over_the_lowest_form_eV": {"r²SCAN": 0.0}}, {"form": "B", "Zr": {"height_A": -1.09, "neighbours_A": {"N": [2.17]}, "next_atom_beyond_those_A": 2.65, "Voronoi_volume_A3": 16.2, "from_the_nearest_Cu_site_A": 1.26, "Bader_charge_e": 1.63}, "emptiest_Cu_site_before_it_was_emptied": {"height_A": -1.39, "neighbours_A": {"Cu": [2.44, 2.44, 2.45, 2.47, 2.48, 2.48, 2.56, 2.61, 2.87], "Ti": [2.76], "N": [2.86]}, "next_atom_beyond_those_A": 3.27, "Voronoi_volume_A3": 12.6}, "nearest_atom_to_that_site_now_A": 1.26, "Zr_to_that_A": 1.26, "over_the_lowest_form_eV": {"r²SCAN": 0.02}}, {"form": "C", "Zr": {"height_A": -1.08, "neighbours_A": {"N": [2.15]}, "next_atom_beyond_those_A": 2.61, "Voronoi_volume_A3": 15.4, "from_the_nearest_Cu_site_A": 0.44, "Bader_charge_e": 1.58}, "emptiest_Cu_site_before_it_was_emptied": {"height_A": -1.56, "neighbours_A": {"Cu": [2.34, 2.36, 2.4, 2.42, 2.43, 2.45, 2.57, 2.57, 2.81], "Ti": [2.69]}, "next_atom_beyond_those_A": 3.22, "Voronoi_volume_A3": 11.8}, "nearest_atom_to_that_site_now_A": 2.04, "Zr_to_that_A": 2.04, "over_the_lowest_form_eV": {"r²SCAN": 0.07}}, {"form": "D", "Zr": {"height_A": -0.96, "neighbours_A": {"N": [2.19], "Cu": [2.61, 2.67, 2.72, 2.73, 2.84, 2.89, 2.93], "Ti": [2.79, 2.94]}, "next_atom_beyond_those_A": 3.02, "Voronoi_volume_A3": 14.9, "from_the_nearest_Cu_site_A": 0.66, "Bader_charge_e": 1.49}, "emptiest_Cu_site_before_it_was_emptied": {"height_A": -0.77, "neighbours_A": {"N": [1.99]}, "next_atom_beyond_those_A": 2.41, "Voronoi_volume_A3": 12.0}, "nearest_atom_to_that_site_now_A": 1.46, "Zr_to_that_A": 2.56, "host_atoms_well_off_their_sites": 2, "over_the_lowest_form_eV": {"r²SCAN": 0.55}}, {"form": "E", "Zr": {"height_A": -1.04, "neighbours_A": {"N": [2.16], "Cu": [2.48, 2.66, 2.71, 2.83, 2.89]}, "next_atom_beyond_those_A": 2.91, "Voronoi_volume_A3": 15.1, "from_the_nearest_Cu_site_A": 0.58, "Bader_charge_e": 1.56}, "emptiest_Cu_site_before_it_was_emptied": {"height_A": -1.39, "neighbours_A": {"Cu": [2.44, 2.44, 2.45, 2.47, 2.48, 2.48, 2.56, 2.61, 2.87], "Ti": [2.76], "N": [2.86]}, "next_atom_beyond_those_A": 3.27, "Voronoi_volume_A3": 12.6}, "nearest_atom_to_that_site_now_A": 1.39, "Zr_to_that_A": 1.9, "host_atoms_well_off_their_sites": 2, "over_the_lowest_form_eV": {"r²SCAN": 0.7}}], "lowest_form_over_the_lowest_state_of_Zr_here_eV": {"PBEsol": 0.0}, "main_hops": [{"hop": 1, "between_forms": ["E", "D"], "atoms_that_move_A": [["Zr", 2.05], ["Cu", 1.89], ["Cu", 1.15], ["Cu", 1.0], ["Cu", 0.8]], "Zr_at_the_top": {"height_A": -0.94, "neighbours_A": {"N": [2.27, 2.83], "Cu": [2.56, 2.72, 2.74, 2.87, 2.99], "Ti": [2.75, 2.84]}, "next_atom_beyond_those_A": 3.08, "Voronoi_volume_A3": 16.1, "Bader_charge_e": 1.48}, "top_over_its_two_ends_eV": {"r²SCAN": [0.52, 0.67]}, "top_over_the_lowest_form_eV": {"r²SCAN": 1.22}}, {"hop": 2, "between_forms": ["one that isn't listed", "E"], "atoms_that_move_A": [["Cu", 2.11], ["Cu", 1.89], ["Cu", 1.55]], "Cu_at_the_top": {"height_A": -1.21, "neighbours_A": {"Cu": [2.28, 2.38, 2.41, 2.46, 2.49, 2.65], "Ti": [2.6], "N": [2.72]}, "next_atom_beyond_those_A": 3.01, "Voronoi_volume_A3": 13.2, "Bader_charge_e": -0.12}, "top_over_the_lowest_form_eV": {"r²SCAN": 1.23}}], "lowest_route_along_[110]": {"hops_in_a_repeat": 15, "repeat_A": {"[110]": 5.06, "[-110]": 7.58}, "highest_hop": 2, "migration_barrier_eV": {"r²SCAN": 1.23, "PBEsol": 1.3, "RPBE": 1.24}}, "lowest_route_along_[-110]": {"hops_in_a_repeat": 15, "repeat_A": {"[110]": 5.06, "[-110]": 7.58}, "highest_hop": 2, "migration_barrier_eV": {"r²SCAN": 1.23, "PBEsol": 1.3, "RPBE": 1.24}}}, {"defect": "Zr as an interstitial, or on a site beside an interstitial Cu atom", "searched": {"PET-MAD": {"starts": 248, "forms": 145, "paths": 433}, "r²SCAN": {"forms": 7, "paths": 4, "further_tops_looked_at": 8}}, "forms": [{"form": "A", "Zr": {"height_A": -2.75, "neighbours_A": {"Cu": [2.65, 2.69, 2.71, 2.75, 2.76, 2.76, 2.78, 2.8, 2.82, 2.9, 2.93, 2.93, 3.0, 3.11, 3.19]}, "next_atom_beyond_those_A": 3.47, "Voronoi_volume_A3": 15.0, "from_the_nearest_Cu_site_A": 0.16, "Bader_charge_e": 1.66}, "Cu_atom_farthest_off_a_site": {"height_A": -1.48, "neighbours_A": {"Cu": [2.3, 2.31, 2.32, 2.37, 2.5, 2.61, 2.64, 2.65], "Ti": [2.62]}, "next_atom_beyond_those_A": 3.11, "Voronoi_volume_A3": 12.2, "from_the_nearest_Cu_site_A": 1.22}, "Zr_to_that_A": 3.11, "host_atoms_well_off_their_sites": 3, "over_the_lowest_form_eV": {"r²SCAN": 0.0}}, {"form": "B", "Zr": {"height_A": -3.09, "neighbours_A": {"Cu": [2.6, 2.6, 2.65, 2.65, 2.68, 2.68, 2.7, 2.7, 2.7, 2.7, 2.85, 2.85]}, "next_atom_beyond_those_A": 3.54, "Voronoi_volume_A3": 14.0, "from_the_nearest_Cu_site_A": 0.19, "Bader_charge_e": 1.56}, "Cu_atom_farthest_off_a_site": {"height_A": -1.46, "neighbours_A": {"Cu": [2.3, 2.3, 2.35, 2.35, 2.53, 2.53, 2.59, 2.59], "Ti": [2.58]}, "next_atom_beyond_those_A": 3.24, "Voronoi_volume_A3": 11.9, "from_the_nearest_Cu_site_A": 1.28}, "Zr_to_that_A": 4.84, "host_atoms_well_off_their_sites": 3, "over_the_lowest_form_eV": {"r²SCAN": 0.92}}, {"form": "C", "Zr": {"height_A": -3.03, "neighbours_A": {"Cu": [2.51, 2.54, 2.57, 2.63, 2.64, 2.65, 2.68, 2.76, 2.8, 2.9, 3.06, 3.12, 3.13]}, "next_atom_beyond_those_A": 3.17, "Voronoi_volume_A3": 14.2, "from_the_nearest_Cu_site_A": 0.97, "Bader_charge_e": 1.59}, "Cu_atom_farthest_off_a_site": {"height_A": -3.0, "neighbours_A": {"Cu": [2.3, 2.34, 2.37, 2.41, 2.42, 2.42, 2.43]}, "next_atom_beyond_those_A": 2.68, "Voronoi_volume_A3": 11.5, "from_the_nearest_Cu_site_A": 1.26}, "Zr_to_that_A": 2.68, "host_atoms_well_off_their_sites": 3, "over_the_lowest_form_eV": {"r²SCAN": 2.43}}], "main_hops": [{"hop": 1, "between_forms": ["one that isn't listed", "C"], "atoms_that_move_A": [["Cu", 2.3], ["Cu", 1.84], ["Cu", 1.67], ["Cu", 1.36], ["Zr", 1.34], ["Cu", 0.87]], "Zr_at_the_top": {"height_A": -3.03, "neighbours_A": {"Cu": [2.51, 2.54, 2.57, 2.63, 2.64, 2.65, 2.68, 2.76, 2.8, 2.9, 3.06, 3.12, 3.13]}, "next_atom_beyond_those_A": 3.17, "Voronoi_volume_A3": 14.2, "Bader_charge_e": 1.59}, "top": "Its higher end, as no barrier was found between the two.", "top_over_the_lowest_form_eV": {"r²SCAN": 2.43}}, {"hop": 2, "between_forms": ["B", "C"], "atoms_that_move_A": [["Cu", 2.63], ["Cu", 2.04], ["Zr", 1.61], ["Cu", 1.48], ["Cu", 0.97]], "Zr_at_the_top": {"height_A": -3.1, "neighbours_A": {"Cu": [2.51, 2.54, 2.56, 2.59, 2.6, 2.66, 2.72, 2.75, 2.83, 2.93, 3.13]}, "next_atom_beyond_those_A": 3.23, "Voronoi_volume_A3": 14.3, "Bader_charge_e": 1.58}, "top_over_its_two_ends_eV": {"r²SCAN": [1.51, 0.01]}, "top_over_the_lowest_form_eV": {"r²SCAN": 2.44}}], "lowest_route_along_[110]": {"hops_in_a_repeat": 21, "repeat_A": {"[110]": 7.58, "[-110]": 5.06}, "highest_hop": 2, "migration_barrier_eV": {"r²SCAN": 2.44, "PBEsol": 2.46, "RPBE": 1.89}}, "lowest_route_along_[-110]": {"hops_in_a_repeat": 21, "repeat_A": {"[110]": 7.58, "[-110]": 5.06}, "highest_hop": 2, "migration_barrier_eV": {"r²SCAN": 2.44, "PBEsol": 2.46, "RPBE": 1.89}}}], "result": {"in the perfect crystal": {"carried_in_r²SCAN_by": "Zr in place of Cu, with one Cu vacancy", "activation_energy_eV": {"r²SCAN": 1.55, "PBEsol": 1.67, "RPBE": 1.39}}, "along [110]": {"carried_in_r²SCAN_by": "Zr in place of Cu, with one Cu vacancy", "activation_energy_eV": {"r²SCAN": 1.24, "PBEsol": 1.3, "RPBE": 1.36}}, "along [-110]": {"carried_in_r²SCAN_by": "Zr in place of Cu, with one Cu vacancy", "activation_energy_eV": {"r²SCAN": 1.24, "PBEsol": 1.3, "RPBE": 1.36}}, "segregation_energy_eV_negative_if_bound": {"r²SCAN": -1.47, "PBEsol": -1.43, "RPBE": -1.47}, "easiest_top_over_the_lowest_state_in_the_perfect_crystal_eV": {"r²SCAN": -0.23, "PBEsol": -0.13, "RPBE": -0.11}, "easiest_direction_less_the_perfect_crystal_eV": {"r²SCAN": -0.32, "PBEsol": -0.37, "RPBE": -0.03}, "agreement": "In r²SCAN and PBEsol the activation energy is lower along the interface. In RPBE the difference is within 0.05 eV of zero. They span 0.34 eV, or 92% of the largest.", "with_the_segregation_energy_counted": {"about": "That difference plus the segregation energy is the change in the activation energy of the flux of Zr, while it's dilute and in equilibrium with the perfect crystal. A strongly bound one soon fills its sites, and then gains less.", "easiest_direction_less_the_perfect_crystal_eV": {"r²SCAN": -1.78, "PBEsol": -1.8, "RPBE": -1.5}, "agreement": "The methods agree on the sign. In r²SCAN, PBEsol and RPBE that flux has a lower activation energy along the interface. They span 0.30 eV, or 17% of the largest."}, "log10_rates": {"about": "The common logarithm of (kT/h) exp(−E/kT), per second, with that activation energy as E. The prefactor is assumed, and entropies and correlation are left out, so it may be off by a few powers of ten.", "at_100_C": {"easiest direction": {"r²SCAN": -3.9, "PBEsol": -4.7, "RPBE": -5.5, "spread": 1.6}, "perfect crystal": {"r²SCAN": -8.0, "PBEsol": -9.7, "RPBE": -5.9, "spread": 3.8}}, "at_400_C": {"easiest direction": {"r²SCAN": 3.9, "PBEsol": 3.4, "RPBE": 3.0, "spread": 0.9}, "perfect crystal": {"r²SCAN": 1.5, "PBEsol": 0.6, "RPBE": 2.7, "spread": 2.1}}}}, "structures": {"of": "Zr in place of Cu, with one Cu vacancy, at the interface, relaxed in r²SCAN", "cell_A": [[-7.5849, 5.0566, 0.0], [-5.0566, -7.5849, 0.0], [3.7924, -2.5283, 23.6599]], "interface_at_z_A": 11.83, "symbols": "Ti N Ti N Ti N Ti N Ti N Ti N Ti N Ti N Ti N Cu Cu Cu Cu Cu Cu Cu Cu Cu Cu Cu Cu Cu Ti N Ti N Ti N Ti N Ti N Ti N Ti N Ti N Ti N Ti N Ti N Ti N Ti N Ti N Ti N Ti N Ti N Ti N Ti N Ti N Ti N Ti N Ti N Ti N Ti N Ti N Ti N Cu Cu Cu Cu Cu Cu Cu Cu Cu Cu Cu Cu Cu Cu Cu Cu Cu Cu Cu Cu Cu Cu Cu Cu Cu Cu Cu Cu Cu Cu Cu Cu Cu Cu Cu Cu Cu Cu Cu Cu Cu Cu Cu Cu Cu Cu Cu Cu Cu Cu Cu Cu Cu Cu Cu Cu Cu Cu Cu Cu Cu Cu Cu Cu Cu Cu Cu Cu Cu Cu Cu Cu Cu Cu Cu Cu Cu Cu Cu Cu Cu Cu Cu Cu Cu Cu Cu Cu Cu Cu Zr", "lowest_form_A": [[10.54, 2.14, 19.23], [12.64, 2.53, 19.19], [7.21, -2.96, 19.23], [9.26, -2.53, 19.24], [8.89, -0.43, 19.23], [10.96, -0.0, 19.24], [13.02, 0.43, 19.23], [10.11, -6.74, 19.23], [9.68, -4.68, 19.23], [11.78, -4.2, 19.31], [11.34, -2.1, 19.23], [13.5, -1.66, 19.32], [8.01, 3.84, 19.24], [10.11, 4.21, 19.23], [4.63, -1.31, 19.24], [6.72, -0.87, 19.32], [6.32, 1.26, 19.27], [8.45, 1.66, 19.31], [6.32, 1.26, 21.86], [13.81, -1.35, 21.41], [8.88, -1.25, 21.75], [8.76, 1.35, 21.41], [8.83, 3.83, 21.75], [11.39, -6.36, 21.75], [11.34, -1.28, 21.75], [11.37, 1.24, 21.68], [6.3, -3.79, 21.67], [6.41, -1.18, 21.41], [13.93, 1.26, 21.67], [8.85, -3.77, 21.68], [11.46, -3.88, 21.41], [4.26, 0.86, 12.98], [6.31, 1.28, 13.03], [5.9, 3.37, 13.0], [8.02, 3.77, 13.02], [2.5, -1.64, 12.99], [4.62, -1.28, 12.97], [6.68, -0.82, 13.01], [8.85, -0.39, 12.9], [8.34, 1.73, 13.06], [10.57, 2.13, 12.99], [10.14, 4.2, 13.04], [7.14, -2.94, 12.96], [9.27, -2.61, 12.94], [11.4, -2.11, 12.97], [11.06, 0.03, 12.98], [13.08, 0.42, 12.97], [12.66, 2.53, 13.0], [9.69, -4.64, 12.98], [6.31, 1.26, 15.12], [8.42, 1.68, 15.07], [8.01, 3.81, 15.09], [10.12, 4.22, 15.06], [4.63, -1.26, 15.08], [6.74, -0.84, 15.06], [8.85, -0.42, 14.99], [10.95, 0.0, 15.03], [10.53, 2.1, 15.07], [12.65, 2.53, 15.02], [7.18, -2.93, 15.07], [9.27, -2.52, 15.01], [11.36, -2.1, 15.06], [5.9, 3.38, 15.06], [13.07, 0.42, 15.09], [2.53, -1.68, 15.03], [9.7, -4.63, 15.08], [4.21, 0.85, 15.05], [8.42, 1.68, 17.18], [10.53, 2.11, 17.19], [10.12, 4.21, 17.16], [7.17, -2.95, 17.18], [6.74, -0.84, 17.18], [8.85, -0.42, 17.18], [10.95, 0.0, 17.15], [13.06, 0.42, 17.19], [12.64, 2.53, 17.16], [9.69, -4.63, 17.19], [9.27, -2.53, 17.15], [11.38, -2.11, 17.19], [13.48, -1.69, 17.19], [8.0, 3.79, 17.2], [10.1, -6.74, 17.16], [4.64, -1.26, 17.2], [11.81, -4.21, 17.19], [6.32, 1.27, 17.24], [7.58, 2.55, 23.43], [15.13, -0.03, 23.43], [10.09, 0.03, 23.44], [10.1, 2.5, 23.39], [5.09, -2.51, 23.43], [12.64, -5.09, 23.43], [12.66, -0.02, 23.39], [12.64, 2.52, 23.42], [7.56, -2.52, 23.4], [7.61, -0.0, 23.43], [10.13, -5.04, 23.4], [10.13, -2.56, 23.43], [12.61, -2.54, 23.43], [5.06, 6.32, 1.55], [7.57, -3.81, 1.55], [7.58, 3.78, 1.54], [2.52, -1.28, 1.54], [2.54, 1.26, 1.57], [10.11, -1.27, 1.55], [10.11, 3.79, 1.54], [5.05, -1.27, 1.54], [5.06, 1.24, 1.55], [5.05, 3.79, 1.56], [7.59, -1.28, 1.56], [7.58, 1.26, 1.55], [10.1, 1.25, 1.56], [6.32, 5.04, 3.33], [1.26, -0.01, 3.34], [8.85, 2.52, 3.33], [8.85, 5.04, 3.33], [3.79, -0.02, 3.35], [3.8, 2.52, 3.35], [11.36, 2.51, 3.34], [6.31, -2.54, 3.33], [6.33, -0.02, 3.34], [6.32, 2.51, 3.34], [8.85, -2.54, 3.35], [8.84, -0.01, 3.35], [11.37, -0.0, 3.34], [2.52, -1.31, 5.12], [2.52, 1.25, 5.13], [10.09, 3.78, 5.12], [5.06, -1.3, 5.12], [5.07, 1.23, 5.11], [5.06, 3.8, 5.12], [7.56, -3.8, 5.11], [7.57, -1.27, 5.14], [7.6, 1.25, 5.14], [7.59, 3.77, 5.12], [10.1, -1.26, 5.13], [10.1, 1.26, 5.14], [12.63, 1.25, 5.12], [3.79, -0.07, 6.86], [3.82, 2.53, 6.85], [6.26, -2.58, 6.94], [6.33, -0.03, 6.91], [6.32, 2.52, 6.89], [6.35, 5.03, 6.94], [8.8, -2.54, 6.89], [8.86, -0.01, 6.98], [8.85, 2.54, 6.95], [8.84, 5.01, 6.97], [11.4, 0.02, 6.92], [11.35, 2.55, 6.91], [8.82, -5.11, 6.86], [5.02, 1.29, 8.63], [5.08, 3.76, 8.74], [7.54, -1.38, 8.73], [7.57, 1.23, 8.7], [7.58, 3.74, 8.75], [2.59, -1.34, 8.9], [10.19, -1.3, 8.64], [10.1, 1.4, 8.72], [10.06, 3.9, 9.12], [5.02, -1.26, 8.65], [12.71, 1.28, 8.64], [7.5, -3.86, 8.74], [10.09, -3.88, 8.46], [6.28, 2.38, 10.47], [13.86, -0.07, 10.58], [4.47, -1.75, 10.97], [3.62, 0.45, 10.4], [11.46, 0.18, 10.3], [10.52, 2.32, 11.01], [6.82, -2.79, 10.92], [6.17, -0.07, 10.38], [8.71, -5.12, 10.48], [9.14, -2.75, 10.26], [11.42, -2.15, 10.96], [8.33, 3.65, 11.04], [8.86, -0.15, 10.76]], "top_of_the_easiest_route_A": [[10.54, 2.14, 19.23], [12.64, 2.53, 19.19], [7.21, -2.96, 19.23], [9.26, -2.53, 19.24], [8.89, -0.43, 19.23], [10.96, -0.0, 19.24], [13.02, 0.43, 19.23], [10.11, -6.74, 19.23], [9.68, -4.68, 19.23], [11.78, -4.2, 19.31], [11.34, -2.1, 19.23], [13.5, -1.66, 19.32], [8.01, 3.84, 19.24], [10.11, 4.21, 19.23], [4.63, -1.31, 19.24], [6.72, -0.87, 19.32], [6.32, 1.26, 19.27], [8.45, 1.66, 19.31], [6.32, 1.26, 21.86], [13.81, -1.35, 21.41], [8.88, -1.25, 21.75], [8.76, 1.35, 21.41], [8.83, 3.83, 21.75], [11.39, -6.36, 21.75], [11.34, -1.28, 21.75], [11.37, 1.24, 21.68], [6.3, -3.79, 21.67], [6.41, -1.18, 21.41], [13.93, 1.26, 21.67], [8.85, -3.77, 21.68], [11.46, -3.88, 21.41], [4.27, 0.95, 13.03], [6.36, 1.3, 13.02], [5.95, 3.39, 13.05], [8.02, 3.8, 12.98], [2.5, -1.58, 13.03], [4.66, -1.23, 12.92], [6.83, -0.83, 13.03], [8.87, -0.41, 12.94], [8.44, 1.69, 13.0], [10.57, 2.12, 12.94], [10.11, 4.12, 12.97], [7.2, -2.95, 13.01], [9.34, -2.55, 12.96], [11.41, -2.09, 13.02], [10.98, 0.0, 12.96], [13.1, 0.44, 13.02], [12.67, 2.55, 13.01], [9.7, -4.62, 13.02], [6.34, 1.27, 15.11], [8.45, 1.69, 15.05], [8.04, 3.82, 15.08], [10.13, 4.22, 15.02], [4.66, -1.26, 15.0], [6.76, -0.84, 15.07], [8.88, -0.42, 15.08], [10.97, 0.01, 15.02], [10.54, 2.11, 15.08], [12.65, 2.54, 15.04], [7.16, -2.94, 15.07], [9.29, -2.52, 15.03], [11.4, -2.09, 15.1], [5.92, 3.39, 15.08], [13.07, 0.43, 15.09], [2.55, -1.67, 15.05], [9.72, -4.61, 15.1], [4.24, 0.85, 15.08], [8.43, 1.69, 17.19], [10.54, 2.11, 17.19], [10.12, 4.21, 17.16], [7.17, -2.94, 17.18], [6.75, -0.84, 17.18], [8.85, -0.42, 17.19], [10.96, 0.01, 17.16], [13.07, 0.42, 17.19], [12.64, 2.54, 17.16], [9.7, -4.63, 17.2], [9.28, -2.53, 17.16], [11.39, -2.1, 17.21], [13.5, -1.69, 17.19], [8.01, 3.8, 17.2], [10.12, -6.73, 17.16], [4.65, -1.26, 17.19], [11.81, -4.21, 17.19], [6.33, 1.27, 17.23], [7.56, 2.54, 23.43], [15.12, -0.04, 23.42], [10.07, 0.02, 23.43], [10.08, 2.49, 23.39], [5.07, -2.52, 23.43], [12.63, -5.09, 23.42], [12.65, -0.02, 23.39], [12.62, 2.52, 23.41], [7.54, -2.52, 23.39], [7.59, -0.01, 23.43], [10.11, -5.04, 23.39], [10.12, -2.57, 23.43], [12.59, -2.55, 23.42], [5.03, 6.3, 1.53], [7.54, -3.82, 1.53], [7.56, 3.77, 1.52], [2.49, -1.29, 1.53], [2.51, 1.25, 1.55], [10.08, -1.29, 1.54], [10.08, 3.78, 1.52], [5.02, -1.28, 1.53], [5.02, 1.23, 1.54], [5.02, 3.78, 1.55], [7.56, -1.3, 1.55], [7.55, 1.25, 1.54], [10.07, 1.23, 1.54], [6.28, 5.02, 3.31], [1.22, -0.03, 3.31], [8.81, 2.52, 3.31], [8.8, 5.03, 3.31], [3.74, -0.04, 3.33], [3.75, 2.5, 3.34], [11.32, 2.5, 3.31], [6.26, -2.56, 3.32], [6.27, -0.04, 3.32], [6.27, 2.5, 3.32], [8.79, -2.56, 3.32], [8.8, -0.03, 3.32], [11.33, -0.02, 3.33], [2.46, -1.32, 5.1], [2.43, 1.23, 5.09], [10.04, 3.75, 5.13], [4.99, -1.34, 5.13], [5.01, 1.22, 5.08], [5.02, 3.77, 5.11], [7.49, -3.85, 5.09], [7.52, -1.32, 5.09], [7.54, 1.25, 5.07], [7.54, 3.75, 5.1], [10.04, -1.3, 5.11], [10.04, 1.26, 5.1], [12.59, 1.24, 5.08], [3.66, -0.04, 6.79], [3.74, 2.46, 6.84], [6.27, -2.62, 6.93], [6.3, -0.02, 6.82], [6.29, 2.48, 6.88], [6.28, 5.04, 6.91], [8.71, -2.62, 6.88], [8.74, -0.04, 6.84], [8.78, 2.48, 6.96], [8.72, 4.92, 6.95], [11.32, 0.03, 6.81], [11.29, 2.52, 6.96], [8.72, -5.14, 6.9], [5.07, 1.23, 8.68], [4.93, 3.82, 8.48], [7.33, -1.39, 8.96], [7.51, 1.04, 8.73], [7.41, 3.61, 8.78], [2.52, -1.49, 9.06], [9.99, -1.3, 8.42], [10.05, 1.21, 8.62], [10.01, 3.94, 9.11], [4.94, -1.24, 8.3], [12.6, 1.23, 8.77], [7.48, -3.87, 8.8], [10.04, -3.96, 8.51], [5.1, 3.03, 10.62], [13.24, 0.38, 11.0], [8.57, -0.25, 10.87], [8.78, 2.17, 10.37], [11.21, -3.92, 10.54], [11.01, -0.26, 10.26], [11.28, 2.24, 10.65], [7.0, -2.94, 11.05], [6.41, 1.08, 11.0], [8.92, -4.91, 10.57], [9.24, -2.49, 10.25], [7.93, 4.29, 11.02], [4.79, -1.25, 10.79]]}, "notes_on_the_results": {"doubts": ["For Zr as an interstitial, or on a site beside an interstitial Cu atom, at the interface: in this narrow cell it can travel through its periodic image, by a closed row of displaced atoms or by leaving a part of itself behind, which is no lone defect's route. Such forms, and the hops whose proposed paths do so, were set aside. ", "For Zr as an interstitial, or on a site beside an interstitial Cu atom, at the interface: its highest hop along [110] moves 5 atoms at once, by 8.7 Å in all, in a cell only 9.1 Å wide, so its barrier may depend on that width.", "For Zr as an interstitial, or on a site beside an interstitial Cu atom, at the interface: its highest hop along [-110] moves 5 atoms at once, by 8.7 Å in all, in a cell only 9.1 Å wide, so its barrier may depend on that width."]}, "run_times": ["search for forms and paths on the learned potential PET-MAD, 26 runs (107 to 178 atoms): 2 to 4,413 s each on 8 vCPUs (AMD EPYC, AMD EPYC 9755, Intel Xeon).", "search for forms and paths on the learned potential PET-MAD, 5 runs (176 to 178 atoms): 2 to 5,753 s each on 16 vCPUs (AMD EPYC, AMD EPYC 9755, Intel Xeon).", "force constants on the learned potential PET-MAD, from which DFT's optimiser starts, 26 runs (176 to 178 atoms): 47 to 376 s each on 8 vCPUs (AMD EPYC, AMD EPYC 9755, Intel Xeon).", "r²SCAN relaxations of forms, paths and saddles in the DFT code, 31 runs (176 to 178 atoms): 17 to 242 s each on one H100.", "r²SCAN single point, with a search for lower electronic states, in the DFT code, 15 runs (108 to 178 atoms): 42 to 118 s each on one H100.", "PBEsol stresses of the perfect crystal, for its lattice, in the DFT code (1 atoms): 4 s on 16 vCPUs (AMD EPYC).", "PBEsol single point, with a search for lower electronic states, in the DFT code, 10 runs (108 to 178 atoms): 26 to 54 s each on one H100.", "RPBE stresses of the perfect crystal, for its lattice, in the DFT code (1 atoms): 5 s on 16 vCPUs (AMD EPYC).", "RPBE single point, with a search for lower electronic states, in the DFT code, 10 runs (108 to 178 atoms): 26 to 53 s each on one H100.", "r²SCAN single point, with a search for lower electronic states, in the DFT code (177 atoms): 82 s on one H200.", "PBEsol single point, with a search for lower electronic states, in the DFT code (177 atoms): 43 s on one H200.", "RPBE single point, with a search for lower electronic states, in the DFT code (177 atoms): 40 s on one H200.", "r²SCAN relaxations of forms, paths and saddles in the DFT code, 5 runs (107 to 108 atoms): 104 to 275 s each on 8 vCPUs (AMD EPYC, AMD EPYC 9755).", "r²SCAN single point, with a search for lower electronic states, in the DFT code, 5 runs (107 to 108 atoms): 446 to 922 s each on 16 vCPUs (AMD EPYC, AMD EPYC 9755, Intel Xeon).", "PBEsol single point, with a search for lower electronic states, in the DFT code, 3 runs (107 to 108 atoms): 253 to 455 s each on 16 vCPUs (AMD EPYC, Intel Xeon 6975P-C).", "RPBE single point, with a search for lower electronic states, in the DFT code, 3 runs (107 to 108 atoms): 441 to 510 s each on 16 vCPUs (AMD EPYC 9755, Intel Xeon 6975P-C)."]}